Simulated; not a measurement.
{"material": "amorphous Si₅₀H₃₃N₁₇ at 1.855 g/cm³", "nominal_atomic_percent": {"H": 33.0, "N": 17.0, "Si": 50.0}, "how_its_cells_were_made": "Learned potentials (NEPs) cooled 6 melts of about 129 atoms (starting temperature 2700 to 3400 K) at 6 to 24 K/ps, at the stated density. Of several coolings of each, the amorphous one of lowest energy was annealed by the learned potential PET-MAD. The amorphous ones were 4 from NEP89 and 2 from the NEP fitted to PBEsol. VASP, in r²SCAN+rVV10 without spin, then relaxed each glass's atoms at 0 K. Springs hindered gas molecules from forming while it was hot. The density is an input. So fast a quench leaves far more dangling bonds than a real film has, and the composition may really crystallise or unmix.", "cell": "Number 6 of 6. One cell's values scatter about the glass's.", "atoms_in_the_cell": {"H": 42, "N": 22, "Si": 64}, "structure": {"method": "A learned potential's quench, last relaxed in r²SCAN+rVV10 by our DFT code.", "cubic_cell_side_angstrom": 12.435, "positions_angstrom": {"H": [[3.94, 11.32, 0.54], [8.85, 2.51, 2.41], [8.44, 1.26, 1.41], [10.59, 1.31, 4.16], [4.09, 6.61, 3.17], [5.06, 3.02, 1.65], [8.5, 4.78, 4.06], [5.14, 1.2, 4.76], [7.03, 2.67, 4.42], [8.18, 8.58, 1.84], [5.81, 5.37, 2.16], [11.91, 11.46, 4.34], [11.34, 0.35, 2.07], [3.9, 2.1, 0.91], [3.18, 11.19, 2.02], [3.86, 10.84, 3.81], [9.38, 12.39, 12.21], [3.96, 11.37, 11.07], [2.91, 8.42, 2.18], [1.07, 2.82, 0.77], [7.86, 0.27, 4.96], [2.78, 4.72, 12.06], [7.83, 11.04, 0.95], [5.77, 9.01, 2.59], [4.91, 7.21, 0.83], [6.87, 6.0, 0.12], [6.82, 11.69, 3.01], [12.38, 6.47, 11.49], [5.48, 6.67, 5.12], [8.22, 6.42, 2.35], [0.72, 3.6, 2.74], [2.75, 2.04, 11.66], [8.39, 11.3, 7.14], [6.44, 7.82, 11.24], [7.3, 9.13, 7.35], [11.46, 12.39, 11.83], [10.46, 3.6, 2.93], [11.55, 5.03, 0.79], [9.26, 4.25, 0.95], [2.64, 5.51, 2.23], [6.66, 0.02, 10.95], [7.22, 2.35, 0.01]], "N": [[0.77, 7.21, 3.06], [8.15, 7.26, 4.86], [3.18, 10.89, 1.05], [0.72, 9.52, 1.23], [8.86, 1.51, 2.29], [11.9, 9.3, 11.2], [10.43, 7.91, 9.23], [1.42, 9.79, 3.88], [11.24, 7.61, 1.12], [8.51, 9.0, 2.7], [5.82, 11.29, 7.19], [6.03, 8.36, 3.32], [10.3, 10.19, 0.94], [7.56, 10.13, 5.0], [9.47, 11.46, 3.33], [6.76, 1.63, 6.84], [4.22, 3.04, 1.09], [3.66, 8.5, 4.91], [9.78, 6.12, 11.67], [11.18, 9.1, 3.39], [0.41, 4.51, 3.07], [10.58, 6.18, 3.53]], "Si": [[4.42, 1.47, 9.16], [6.18, 0.41, 7.95], [7.54, 8.68, 4.06], [4.58, 3.97, 6.27], [1.69, 10.58, 0.26], [9.18, 4.47, 11.91], [8.33, 6.76, 6.55], [1.21, 9.49, 10.7], [10.45, 7.57, 7.49], [1.63, 0.85, 6.68], [4.3, 8.09, 8.12], [8.83, 6.17, 3.67], [11.19, 3.97, 5.98], [7.41, 8.0, 10.12], [5.86, 4.58, 8.26], [2.15, 7.77, 9.33], [11.29, 6.28, 0.05], [8.5, 10.15, 10.35], [5.98, 2.25, 5.39], [9.9, 9.97, 2.6], [10.72, 9.52, 9.88], [11.26, 4.56, 3.72], [11.69, 5.57, 7.65], [2.93, 10.05, 4.67], [1.39, 8.81, 7.34], [0.51, 12.42, 11.73], [4.8, 7.5, 4.1], [4.38, 10.53, 7.89], [8.71, 1.89, 9.55], [0.37, 3.36, 10.06], [11.71, 9.39, 6.66], [7.6, 12.3, 9.79], [10.47, 3.21, 10.4], [12.23, 10.02, 4.45], [1.11, 5.49, 9.11], [9.01, 10.96, 0.05], [11.89, 1.69, 6.32], [1.62, 5.7, 3.29], [7.27, 10.45, 6.67], [4.17, 4.22, 12.25], [11.5, 7.46, 2.83], [7.58, 2.92, 7.73], [10.53, 0.67, 7.92], [11.61, 11.04, 8.3], [0.3, 1.45, 8.62], [1.51, 8.7, 2.54], [9.8, 4.84, 8.83], [1.14, 11.63, 9.59], [3.0, 7.57, 6.24], [7.38, 3.11, 11.15], [7.88, 11.56, 4.03], [3.52, 11.8, 9.71], [10.15, 0.58, 2.94], [5.55, 5.87, 0.78], [1.29, 2.18, 11.87], [9.38, 6.77, 10.1], [1.78, 4.19, 7.35], [3.23, 2.38, 7.39], [6.44, 6.94, 8.19], [2.4, 10.95, 6.72], [11.63, 9.18, 0.47], [8.95, 4.42, 6.68], [5.22, 3.46, 10.26], [2.7, 5.34, 5.51]]}}, "density": {"method": "It's an input.", "g_per_cm3": 1.85}, "pressure": {"method": "The static pressure at that density, in r²SCAN+rVV10 by our DFT code.", "known_error": "It was within 1.5 GPa of VASP's in 19 films. It depends on the quench, and isn't a prediction of a deposited film's stress.", "gpa": -0.1}, "thermal_conductivity": {"method": "Calculated by the harmonic theory of Allen and Feldman, in r²SCAN+rVV10 without spin, by our plane-wave PAW DFT code. That relaxed the cell's atoms again at its volume, to 0.003 eV/Å, and found its force constants by perturbation theory, at 500 eV and the k-point (¼, ¼, ¼). They were interpolated to 4×4×4 wavevectors. The long-ranged forces of the Born charges are left out in this cell, and the levels there are smeared by 0.05 eV. A mode's diffusivity sums its couplings to the others by the heat flux, and we gave that sum's delta function a Gaussian's standard deviation of 1.2 meV, which is four spacings of the lower half of the modes. The modes have Bose–Einstein statistics, and the structure is frozen at every temperature. Anharmonicity, the long free paths of sound waves, any electrons' heat and a film's interfaces are left out.", "known_error": "It failed its check, and can read far too low. For 17 films of silicon nitride, silicon and carbon at room temperature, it gave a median 0.7 of the measured value, and 0.4 to 1.0 for eight in ten. It told them apart no better than one constant does. Hydrogenated silicon came out at a third of the measured value, and a bulk diamond-like carbon at under a tenth. Three carbon films read 0.8 to 1.5 at room temperature, and 0.4 to 0.9 at 100 K.", "at_300_k_w_per_m_k": 0.451, "along_x_y_and_z_at_300_k_w_per_m_k": [0.454, 0.496, 0.402], "by_temperature_w_per_m_k": {"100 K": 0.264, "150 K": 0.347, "200 K": 0.397, "250 K": 0.429, "300 K": 0.451, "400 K": 0.477, "500 K": 0.492, "600 K": 0.501}, "notes_on_the_results": {"cautions": ["Its response to a field was very uneven, or off by over 10% by the program's estimate, so it was run again without the field."]}}, "run_times": ["r²SCAN+rVV10 relaxation, perturbation theory with a field and Allen–Feldman sums in our DFT code (128 atoms): 2,155 s on 16 vCPUs (AMD EPYC).", "r²SCAN+rVV10 relaxation, perturbation theory and Allen–Feldman sums in our DFT code (128 atoms): 1,879 s on 16 vCPUs (AMD EPYC)."]}